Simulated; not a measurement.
{"formula": "ZnIrTaO6", "space_group": "P4_2nm", "property": "phonon spectrum", "method": {"name": "harmonic phonons by finite displacements in r²SCAN", "program": "The DFT code for the forces and phonopy 4.13 for the interpolation, with our own scripts for the force constants and sums", "known_error": "In our tests of r²SCAN on magnetic insulators, mostly with a U, the highest optical frequency at Γ, without any longitudinal shift, was typically 1% from the measured one and at worst 35% (17 crystals), and the entropy, which lacks the spins' part, up to 22% too low (4)."}, "notes": ["The force constants are from frozen waves at 6 distinct wavevectors, on a superlattice that is at least 9 Å across.", "The LO–TO splitting is from Born charges and ε∞ found by perturbation theory with PBEsol+U, on the crystal as relaxed in PBEsol+U, with a U of 2.5 eV on Ir, so the longitudinal modes and the highest frequency are less sure than the rest.", "On a superlattice under 10 Å across the displacements may be off by 5% or more, since it has few of the long waves on which they rest.", "The sums over the modes are given whether or not the crystal survives to each temperature, and leave out anharmonicity, thermal expansion and the spins' part.", "An instability between the calculated wavevectors could be missed, as could a weak one to a uniform strain.", "The Debye temperature is that of a Debye spectrum with the same mean frequency, and can lie far from the usual one, which rests on the sound waves.", "The dispersion's lines are in the reciprocal axes of the conventional cell, and run from Γ up to the wave that doubles the primitive cell. A point with * is interpolated, which is least sure for the lowest branches, and can make a real mode imaginary. At ζ = 0 the longitudinal modes have their shift for that direction. On a superlattice under 10 Å across, a low mode with * can be off by half or more, as one was in our test of HfVGe.", "The values leave out spin–orbit coupling.", "The remaining notes are on the crystal's structure and ground state.", "The magnetic orders were compared without spin–orbit coupling, which is strong on Ir, and can change which is lowest.", "r²SCAN can choose the wrong magnetic order, or give one to a crystal that really has none."], "caution": "The crystal's structure or ground state is in some doubt; see the notes after the results.", "values": {"has_imaginary_modes": false, "highest_frequency_cm-1": 837, "optical_frequencies_at_gamma_cm-1": [73, 73, 113, 113, 120, 123, 154, 154, 181, 181, 185, 185, 193, 214, 223, 226, 226, 261, 261, 264, 298, 298, 312, 312, 322, 376, 379, 379, 396, 408, 424, 424, 440, 459, 474, 474, 476, 548, 555, 555, 602, 602, 622, 633, 633, 634, 643, 660, 666, 827, 837], "frequencies_at_zone_boundary_cm-1": {"Z": [52, 52, 52, 52, 109, 109, 117, 117, 150, 150, 153, 153, 161, 161, 184, 184, 223, 223, 239, 239, 261, 261, 298, 298, 298, 298, 312, 312, 380, 380, 403, 403, 427, 427, 451, 451, 474, 474, 476, 476, 553, 553, 601, 601, 622, 622, 634, 634, 646, 646, 668, 668, 835, 835], "M": [59, 59, 73, 73, 97, 97, 112, 112, 130, 130, 183, 183, 193, 193, 206, 206, 219, 219, 248, 248, 254, 254, 303, 303, 315, 315, 320, 320, 356, 356, 392, 392, 409, 409, 438, 438, 441, 441, 484, 484, 522, 522, 548, 548, 603, 603, 633, 633, 638, 638, 748, 748, 810, 810], "A": [61, 61, 75, 75, 104, 104, 117, 140, 141, 141, 155, 161, 184, 184, 207, 207, 224, 225, 225, 233, 247, 264, 298, 305, 313, 318, 329, 329, 365, 365, 384, 408, 408, 412, 430, 435, 435, 442, 483, 483, 522, 528, 548, 548, 602, 602, 630, 633, 633, 644, 747, 749, 807, 813], "X": [66, 66, 106, 106, 122, 122, 130, 130, 139, 139, 141, 141, 173, 173, 214, 214, 228, 228, 237, 237, 258, 258, 282, 282, 302, 302, 329, 329, 359, 359, 386, 386, 418, 418, 419, 419, 469, 469, 492, 492, 548, 548, 574, 574, 615, 615, 623, 623, 668, 668, 734, 734, 816, 816], "R": [68, 68, 105, 105, 123, 123, 126, 126, 134, 134, 152, 152, 183, 183, 203, 203, 212, 212, 237, 237, 266, 266, 278, 278, 303, 303, 332, 332, 368, 368, 377, 377, 415, 415, 421, 421, 472, 472, 504, 504, 546, 546, 574, 574, 598, 598, 633, 633, 666, 666, 734, 734, 816, 816]}, "dispersion_cm-1": {"(ζ, 0, 0)": {"ζ = 0": [0, 0, 0, 73, 73, 113, 116, 120, 123, 154, 174, 181, 181, 185, 187, 193, 214, 223, 226, 230, 261, 264, 272, 298, 311, 312, 322, 349, 376, 379, 383, 396, 408, 424, 424, 440, 459, 474, 476, 478, 548, 555, 596, 602, 618, 622, 633, 634, 643, 660, 666, 698, 827, 837], "ζ = 1/4*": [51, 73, 87, 89, 95, 96, 117, 122, 142, 143, 148, 163, 171, 197, 202, 210, 215, 223, 230, 232, 256, 268, 272, 295, 301, 313, 317, 349, 368, 369, 373, 402, 408, 416, 425, 431, 463, 466, 484, 494, 544, 549, 584, 590, 608, 613, 622, 634, 660, 669, 704, 718, 819, 830], "ζ = 1/2": [66, 66, 106, 106, 122, 122, 130, 130, 139, 139, 141, 141, 173, 173, 214, 214, 228, 228, 237, 237, 258, 258, 282, 282, 302, 302, 329, 329, 359, 359, 386, 386, 418, 418, 419, 419, 469, 469, 492, 492, 548, 548, 574, 574, 615, 615, 623, 623, 668, 668, 734, 734, 816, 816]}, "(ζ, ζ, 0)": {"ζ = 0": [0, 0, 0, 73, 73, 113, 116, 120, 123, 154, 174, 181, 181, 185, 187, 193, 214, 223, 226, 230, 261, 264, 272, 298, 311, 312, 322, 349, 376, 379, 383, 396, 408, 424, 424, 440, 459, 474, 476, 478, 548, 555, 596, 602, 618, 622, 633, 634, 643, 660, 666, 698, 827, 837], "ζ = 1/4*": [59, 64, 76, 82, 113, 114, 118, 130, 139, 144, 150, 166, 176, 190, 194, 217, 223, 227, 235, 236, 250, 261, 280, 296, 305, 313, 317, 347, 358, 363, 385, 394, 409, 417, 423, 430, 447, 479, 479, 493, 536, 554, 556, 601, 603, 606, 621, 633, 641, 643, 723, 752, 811, 828], "ζ = 1/2": [59, 59, 73, 73, 97, 97, 112, 112, 130, 130, 183, 183, 193, 193, 206, 206, 219, 219, 248, 248, 254, 254, 303, 303, 315, 315, 320, 320, 356, 356, 392, 392, 409, 409, 438, 438, 441, 441, 484, 484, 522, 522, 548, 548, 603, 603, 633, 633, 638, 638, 748, 748, 810, 810]}, "(0, 0, ζ)": {"ζ = 0": [0, 0, 0, 73, 73, 113, 113, 120, 123, 154, 154, 181, 185, 185, 193, 198, 223, 226, 226, 231, 261, 261, 264, 298, 298, 312, 312, 322, 379, 379, 396, 408, 424, 424, 440, 452, 474, 474, 476, 483, 555, 555, 602, 602, 607, 622, 633, 633, 643, 659, 662, 666, 832, 837], "ζ = 1/4*": [28, 28, 58, 67, 67, 115, 115, 127, 132, 152, 152, 162, 179, 184, 185, 185, 225, 225, 232, 237, 261, 261, 276, 298, 298, 312, 312, 315, 379, 379, 398, 406, 426, 426, 445, 453, 474, 474, 475, 480, 554, 554, 601, 601, 613, 624, 634, 634, 642, 654, 665, 668, 833, 836], "ζ = 1/2": [52, 52, 52, 52, 109, 109, 117, 117, 150, 150, 153, 153, 161, 161, 184, 184, 223, 223, 239, 239, 261, 261, 298, 298, 298, 298, 312, 312, 380, 380, 403, 403, 427, 427, 451, 451, 474, 474, 476, 476, 553, 553, 601, 601, 622, 622, 634, 634, 646, 646, 668, 668, 835, 835]}}, "density_of_states": {"bin_width_cm-1": 50, "percent_of_modes": [0, 7, 12, 8, 11, 7, 7, 7, 8, 6, 4, 4, 9, 2, 3, 0, 4]}, "mean_frequency_cm-1": 363, "mean_frequency_by_element_cm-1": {"Zn": 171, "Ir": 204, "Ta": 152, "O": 457}, "debye_temperature_of_the_mean_frequency_K": 697, "widest_gap_cm-1": 52, "branch_groups": [{"branches": 40, "range_cm-1": [0, 513], "kinetic_energy_percent": {"O": 56, "Zn": 15, "Ta": 15, "Ir": 14}}, {"branches": 12, "range_cm-1": [520, 755], "kinetic_energy_percent": {"O": 97}}, {"branches": 2, "range_cm-1": [807, 837], "kinetic_energy_percent": {"O": 98}}], "zero_point_energy_meV_per_atom": 67.5, "vibrational_free_energy_meV_per_atom": {"50 K": 67, "100 K": 66, "200 K": 57, "298 K": 40, "600 K": -46, "1000 K": -216}, "vibrational_entropy_J_per_K_mol_atoms": {"50 K": 1.3, "100 K": 4.9, "200 K": 12.7, "298 K": 19.5, "600 K": 34.4, "1000 K": 46.5}, "isochoric_heat_capacity_J_per_K_mol_atoms": {"50 K": 3.0, "100 K": 7.8, "200 K": 15.0, "298 K": 18.9, "600 K": 23.0, "1000 K": 24.2}, "isochoric_specific_heat_at_298_K_J_per_g_K": 0.318, "mean_on_site_force_constant_N_per_m": {"Zn": 130, "Ir": 684, "Ta": 350, "O": 227}, "rms_displacement_along_one_axis_at_298_K_Å": {"Zn": 0.078, "Ir": 0.052, "Ta": 0.063, "O": 0.075}, "rms_displacement_along_one_axis_at_0_K_Å": {"Zn": 0.042, "Ir": 0.025, "Ta": 0.029, "O": 0.054}, "rms_displacement_by_axis_at_298_K_Å": {"Zn": {"c": 0.067, "perpendicular to c": 0.084}, "Ir": {"c": 0.049, "perpendicular to c": 0.053}, "Ta": {"c": 0.066, "perpendicular to c": 0.061}, "O": {"c": 0.07, "perpendicular to c": 0.078}}}, "structure": {"cell": {"a": 4.644, "c": 9.282}, "sites": [["Zn", "2a", 0, 0, 0], ["Ir", "2a", 0, 0, 0.3325], ["Ta", "2a", 0, 0, 0.6649], ["O", "4c", 0.1905, 0.1905, 0.4996], ["O", "4c", 0.1996, 0.1996, 0.1742], ["O", "4c", 0.2091, 0.2091, 0.823]], "relaxed_in": "r²SCAN", "starting_structure": "a calculated one from the Alexandria database"}, "ground_state": {"method": "r²SCAN", "program": "dft", "energy_above_hull_meV_per_atom": 70, "magnetic_order": "antiferromagnetic"}, "notes_on_the_results": {"notes": ["The optical frequencies at Γ are without the shift of the longitudinal modes, which takes none above the highest.", "The zone's boundary is listed only where a wave doubles the cell. The softest mode there has 44% of its kinetic energy on Ta, 31% on Ir, 15% on Zn and 11% on O, and moves the atoms mostly perpendicular to c.", "The forces are those of its calculated antiferromagnetic order at 0 K.", "The remaining notes are on the crystal's structure and ground state.", "The ground state's band edges weren't searched for again with spin–orbit coupling, so its gap with that may be too wide.", "Without a U, the gap in r²SCAN of a compound with moments on an open d shell can be several times too narrow.", "By the formula's charges, its Ir has four 5d electrons, and in an octahedron spin–orbit coupling usually leaves such an ion with no moment (J = 0). So the real crystal may well have no moments on Ir, and no order of them. In our tests K₂OsBr₆ and Ba₂YIrO₆ kept their moments even with the coupling, though both are really non-magnetic (Warzanowski et al., doi:10.1103/PhysRevB.108.125120, 2023; and Hammerath et al., arXiv:1707.06027, 2017)."]}, "run_times": {"this_property": ["r²SCAN single point, 74 runs (spin-polarised): from 72 s (36 atoms, 256 k-points) to 17 min (72 atoms, 128 k-points) on 16 vCPUs (Intel Xeon), summing to 7.2 h.", "PBEsol+U single point, 6 runs (36 atoms, 32 k-points, spin-polarised): 34 s to 1.7 min each on 4 vCPUs (Intel Xeon), summing to 5.7 min.", "PBEsol+U single point, 2 runs (36 atoms, spin-polarised): 22 s (100 k-points) and 25 s (128 k-points) on 16 vCPUs (Intel Xeon).", "PBEsol+U search for the lowest filling of the orbitals (36 atoms, 9 k-points, spin-polarised, light settings): 80 s on 4 vCPUs (Intel Xeon).", "PBEsol+U relaxation (36 atoms, 75 k-points, spin-polarised, 6 steps): 39 s on 16 vCPUs (Intel Xeon).", "PBEsol+U single point with band energies, 3 runs (36 atoms, 100 k-points, spin-polarised): from 26 s (bands at 7 k-points) to 47 s (bands at 35 k-points) on 16 vCPUs (Intel Xeon), summing to 2.0 min.", "PBEsol+U DFPT permittivity and Born charges with their ground state (36 atoms, 100 k-points, further k-points of its own for the field's response, spin-polarised): 3.1 min on 16 vCPUs (Intel Xeon).", "phonopy, phonon spectrum and thermal properties from given force constants (18 atoms): 4 s on 4 vCPUs (Intel Xeon).", "phonopy, phonon density of states from given force constants (18 atoms): 2 s on 4 vCPUs (Intel Xeon).", "phonopy, phonon dispersion from given force constants (18 atoms): 1 s on 4 vCPUs (Intel Xeon).", "Together these used 117 vCPU-hours."]}}